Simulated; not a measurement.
{"formula": "La2Si2O7", "space_group": "C2/m", "property": "point defect", "of": {"defect": "O vacancy", "site": ["O", "2c", 0, 0, 0.5]}, "method": {"name": "DD-RSH-CAM supercell at one k-point, with the atoms held where r²SCAN left them after a search in PBEsol, and corrected for its size", "program": "VASP 6.6.1, with our DFT code for the band gap and the permittivities, and pydefect 0.10.1 for the correction", "known_error": "Seven anion vacancies' levels were 0.2 eV from measured ones on average."}, "notes": ["Only the nearest neighbours are listed, so longer bonds may be left out.", "In our tests on nine oxides of Zn, Cd or main-group metals, DD-RSH-CAM's gap was always wider than the measured one, by 0.7 eV on average. So this gap may be too wide, and levels may lie nearer one edge or both than is given.", "The remaining notes are on the crystal's structure and ground state.", "The gap in r²SCAN is typically 20 to 30% too narrow, by our tests."], "caution": "Some of these results are doubtful; see the notes after them.", "structure": {"cell": {"a": 7.269, "b": 9.497, "c": 4.771, "beta": 100.81}, "sites": [["La", "4g", 0, 0.3029, 0], ["Si", "4i", 0.2116, 0, 0.4194], ["O", "2c", 0, 0, 0.5], ["O", "4i", 0.3647, 0, 0.7146], ["O", "8j", 0.2344, 0.1415, 0.2347]], "relaxed_in": "r²SCAN", "starting_structure": "a calculated one from the Alexandria database"}, "values": {"host_band_gap_eV": 8.13, "stable_charges": [2, 0], "further_charges_may_be_stable": true, "transition_levels": [{"charges": "+2/0", "above_valence_band_eV": 5.94, "below_conduction_band_eV": 2.2}]}, "ground_state": {"method": "r²SCAN", "program": "our DFT code", "energy_above_hull_meV_per_atom": 62, "magnetic_order": "none"}, "notes_on_the_results": {"notes": ["Charges from +2 to 0 were calculated, in a supercell of 66 atoms whose images lie 9.5 Å apart. There, at one mean-value k-point, away from Γ, VASP relaxed ten defect structures with PBEsol, and then, with r²SCAN, the best at each charge that the defect held. A relaxation stops, often at its first step in the second functional, once it is predicted to gain under 4 meV more in the first or 8 meV in the second, and that gain is counted. One that runs out of steps may have up to 50 meV left. The size correction (after Kumagai and Oba) uses a static permittivity of 9.8 to 11.5 by axis. Of three sites it is on the one that is lowest at a charge of +2, by 1.59 and 2.57 eV in PBEsol. Its other charges were started only there, and on another site its levels may differ.", "VASP then ran DD-RSH-CAM on three of the defect's structures and on the perfect cell, with the atoms held. Those are the states that were stable in r²SCAN or might become so, and the hybrid hasn't tested any other charge. The valence-band top is the perfect cell's highest level, moved by r²SCAN's step from its k-point to the true top, and the gap of 8.1 eV is DD-RSH-CAM's by our DFT code. DD-RSH-CAM's share of exact exchange falls from 100% at short range to 32% at long range, which is the inverse of the crystal's electronic permittivity, and is half way between at 0.3 Å.", "As the Fermi level rises through the gap, the defect's charge goes from +2 to 0. (+2/0) lies 5.94 eV above the valence-band top and 2.20 eV below the conduction-band bottom. It takes more than one electron at once (negative U), and there the charge +1 lies 0.92 eV higher. No negative state was found to be stable in the gap.", "Counting from the valence-band top, the study from r²SCAN's energies, in HSE06's gap of 6.2 eV, has (+2/0) at 4.30 eV. That puts (+2/0) 1.92 eV below HSE06's conduction-band bottom.", "At a charge of +2, one Si atom nearby moves 1.2 Å away from the site, and then has 4 O at 1.61 to 1.73 Å, while one other Si atom moves 1.2 Å away from the site. At a charge of 0, its 2 nearest Si (at first 1.65 Å away) move about 0.3 Å inwards.", "At a charge of 0, DD-RSH-CAM leaves a force of 0.8 eV/Å, net of any in the perfect cell, on an atom, so that state might gain up to some tenths of an eV by relaxing.", "Much of the conduction-band bottom lies on La, whose 4f levels r²SCAN misplaces, so the defect's levels are less sure than usual. No run was made at a negative charge, since the search stops where PBEsol shows no level of the defect's own for more electrons, so such a state isn't ruled out.", "The remaining notes are on the crystal's structure and ground state.", "The crystal lies 62 meV per atom above another structure of this formula, in space group P4_1."]}, "run_times": {"this_property": ["Our DFT code, r²SCAN DFPT permittivity and Born charges with their ground state (11 atoms, 75 k-points, further k-points of its own for the field's response): 11 s on 16 vCPUs (AMD EPYC).", "Our DFT code, RPA@r²SCAN dielectric matrix at one q-point with its ground state (11 atoms, 3 k-points, 675 empty bands, 150 eV screening cutoff): 8 s on 16 vCPUs (Intel Xeon).", "Our DFT code, DD-RSH-CAM single point (11 atoms, 36 k-points): 27 s on 16 vCPUs (Intel Xeon).", "Our DFT code, DD-RSH-CAM's screened stand-in single point with band energies (11 atoms, 36 k-points, bands at 3 k-points): 61 s on 16 vCPUs (Intel Xeon).", "Our DFT code, r²SCAN single point (11 atoms, 75 k-points): 8 s on 4 vCPUs (AMD EPYC).", "Our DFT code, HSE06 single point with band energies (11 atoms, 36 k-points, bands at 3 k-points): 42 s on 16 vCPUs (AMD EPYC).", "Our DFT code, r²SCAN single point with band energies (11 atoms, 135 k-points, bands at 4 k-points): 10 s on 4 vCPUs (AMD EPYC).", "Our DFT code, r²SCAN DFPT Γ-point phonons, permittivity and Born charges with their ground state (11 atoms, 75 k-points, further k-points of its own for the field's response): 17 s on 16 vCPUs (AMD EPYC).", "pydefect, finite-size charge corrections, 10 runs: 2 to 5 s each on 4 vCPUs, summing to 26 s.", "Its runs, timed or not, include those on the perfect crystal, and the semilocal search for the defect's structures."]}}